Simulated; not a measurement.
{"formula": "K4CaF6", "space_group": "R-3c", "property": "electric field gradients and quadrupole couplings", "method": {"name": "r²SCAN", "program": "dft", "known_error": "In our tests on 74 crystals, 83 quadrupole couplings of various elements lay typically 10% from the measured ones, and within 25% four times in five, though small ones can be far off."}, "notes": ["The gradients are for atoms at rest. Vzz is the tensor's principal value of largest size. A coupling is the size of eQVzz/h, for the isotope's tabulated quadrupole moment Q (Stone, IAEA, INDC(NDS)-0833, 2021). A site's number counts its element's sites in the structure's order.", "The remaining notes are on the crystal's structure and ground state.", "The gap of a halide in r²SCAN is typically 25 to 35% too narrow, by our tests."], "values": {"sites": {"K1": {"Vzz_1e21_V_per_m2": -2.79, "asymmetry": 0.0, "Vzz_axis": "along c", "isotope": "39K", "quadrupole_coupling_size_MHz": 4.07, "highest_NQR_line_MHz": 2.03}, "K2": {"Vzz_1e21_V_per_m2": -0.91, "asymmetry": 0.38, "Vzz_axis": "at 58° to its shortest bond (to F)", "isotope": "39K", "quadrupole_coupling_size_MHz": 1.33, "highest_NQR_line_MHz": 0.681}, "Ca": {"Vzz_1e21_V_per_m2": 0.0}, "F": {"Vzz_1e21_V_per_m2": -0.58, "asymmetry": 0.44}}}, "structure": {"cell": {"a": 10.321, "c": 12.776}, "sites": [["K", "6a", 0, 0, 0.25], ["K", "18e", 0.3593, 0, 0.25], ["Ca", "6b", 0, 0, 0], ["F", "36f", 0.0271, 0.1871, 0.3974]], "relaxed_in": "r²SCAN", "starting_structure": "a calculated one from the Alexandria database"}, "ground_state": {"method": "r²SCAN", "program": "dft", "energy_above_hull_meV_per_atom": 29, "magnetic_order": "none"}, "notes_on_the_results": {"notes": ["At Ca, Vzz is under 0.005 in size, and is counted as zero."]}, "run_times": {"this_property": ["r²SCAN single point with electric field gradients (22 atoms, 108 k-points): 22 s on 4 vCPUs (Intel Xeon)."]}}